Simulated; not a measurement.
{"material": "amorphous SiO₂/largely crystalline HfO₂ with an oxide layer of Ce, at 3.6×10¹⁴ cations/cm²", "family": "thinner and thicker dipole layers between amorphous silica and largely crystalline hafnia", "design": {"dopant": "Ce", "codopant": null, "share": 50, "cations": 4}, "added_cations_1e14_per_cm2": {"Ce": 3.63}, "method": "Learned potentials made this structure. NEP89 quenched the two films, and PET-MAD relaxed them, and then, with every mass set to 25 u, melted the middle of the stack at 5000 K, held it at 3200 K for 4.5 ps, cooled it to 1400 K in 9 ps and then to 100 K, and relaxed it. r²SCAN at 500 eV (PAW, Γ point, dipole correction) then relaxed it for up to 12 steps, towards 0.12 eV/Å. Atoms tagged 0 stayed where the potentials put them, and those tagged 2 moved as one body. The undoped stacks' and crystalline oxides' values were calculated beforehand in the DFT code, with the same PAW files. A threshold shift is the vacuum step of a blank, which is the same stack with a layer of HfO₂, less this stack's. The blank's layer has as many cations as this one. What HSE06 adds to the blank is taken from a blank with eight. No cell was tested for whether bonds still join the silica to the hafnia.", "check_against_measurements": "At this dose the method failed its check. With La, Al and Y, mean shifts from the blank were 0.165 V off, where predicting no shift gives 0.166, though the three came out in the measured order. From the stack with no layer, which wasn't the check's zero, they were 0.05 V off. The measured values were interpolated or scaled from other doses, and the other elements and quantities are unchecked at this one. No measured shift was compared for Ce.", "limits": "There is no silicon channel, gate metal or fixed charge, and the layer was put at the interface by hand. The potentials have no explicit long-range electrostatics. PET-MAD's energies favour large dipoles more than r²SCAN's do, so it probably exaggerates differences between layers. The slab's free faces can set its gap. The melt's height is fixed by an assumed volume for each oxide, which the added thickness mostly repeats.", "note": "This is one small glass. Its step scatters from glass to glass by 0.6 to 1.2 V, depending on the layer, so only the mean of many is a prediction. A state's shares are as the DFT code divides it among the atoms, and another division would give other shares.", "zero_of_the_shifts": "The blank only adds HfO₂ to HfO₂, which should shift nothing, yet its vacuum step lies 0.21 ± 0.05 V from that of the stack with no layer, for an unknown cause. So the zero of these shifts is unsure by about that much, and those from the blank were mostly more negative than the measured ones.", "threshold_shift_of_all_cells_V": {"mean": -0.343, "standard_error": 0.061, "cells": 125, "mean_from_the_stack_with_no_layer": -0.133}, "r2SCAN": {"vacuum_step_hafnia_less_silica_eV": -1.131, "slab_gap_eV": 1.049, "highest_filled_state_shares": {"O": 0.94, "Si": 0.01, "Hf": 0.04, "Ce": 0.01}, "lowest_empty_state_shares": {"O": 0.03, "Si": 0.0, "Hf": 0.0, "Ce": 0.96}, "threshold_shift_V": -0.097, "largest_force_left_eV_per_angstrom": 0.714, "dopants": {"Ce": {"effective_coordination_number": 4.06, "oxygen_bond_angstrom": 2.172, "share_of_its_oxygens_on_Si": 0.75, "share_of_its_oxygens_on_Hf": 0.31}}, "Si_O_Si_bridges": 38, "oxygens_on_one_Si": 20, "O_O_bonds": 0}, "structure_from_the_learned_potentials": {"cell_angstrom": [10.5, 10.5, 28.0], "elements": "O Si Si O O O Si O O O O Si O Si Si O Si Si O O O Si Si O O O O O O O O O Si O O O Si Si O O O Si O O O O Si O Si O Si O O O O Si O O Si Si O O Si Si O O Si O Si O O O Hf O O Hf O O Hf O O O Hf Hf Hf O O Hf O O Hf O O Hf O O O Hf O O O O O O Hf Hf O O O O O O O O O O O Hf Hf O O O O O O Hf Hf O O Hf O O Hf Hf Hf O O O O Hf O Hf Hf Hf O Ce O O O O Ce Ce O Ce O O", "tags": "110111100111101011111011101101111001010000000011000001100111110010010000122122112221122122111222111111122111211212221221112122122211222221111221111111111111", "positions_angstrom": [[1.611, 2.698, 9.655], [1.717, 8.114, 9.391], [0.545, 3.571, 8.822], [0.185, 0.664, 15.336], [10.387, 4.613, 9.835], [7.662, 2.733, 12.122], [4.34, 4.213, 12.649], [4.433, 6.752, 5.235], [5.133, 9.379, 5.731], [9.602, 9.299, 10.751], [4.85, 5.472, 9.449], [9.991, 6.048, 10.437], [5.564, 3.579, 16.453], [8.955, 9.348, 6.871], [3.38, 8.302, 17.013], [5.259, 4.156, 5.291], [1.387, 4.576, 15.441], [10.208, 9.408, 12.27], [2.545, 9.715, 16.956], [4.732, 10.056, 10.355], [5.411, 3.87, 11.528], [8.358, 6.497, 8.125], [3.336, 10.172, 11.192], [6.06, 1.763, 10.108], [7.268, 2.442, 15.085], [4.256, 7.725, 7.672], [8.667, 6.566, 9.701], [10.184, 5.873, 12.006], [6.817, 6.023, 8.049], [0.365, 3.337, 15.318], [0.589, 0.261, 12.525], [3.402, 9.514, 12.661], [5.889, 0.282, 9.479], [9.848, 2.943, 7.847], [9.446, 10.3, 8.085], [3.222, 1.144, 15.017], [4.066, 5.213, 5.669], [2.046, 2.598, 11.238], [5.896, 3.523, 7.701], [5.955, 1.586, 5.776], [10.474, 4.151, 5.558], [6.244, 3.152, 6.155], [1.408, 8.662, 7.908], [2.59, 8.597, 5.668], [10.284, 9.016, 5.946], [8.441, 7.936, 7.445], [6.638, 3.038, 10.925], [9.251, 1.292, 10.469], [6.064, 0.06, 6.389], [7.864, 3.404, 5.969], [1.165, 8.214, 6.375], [2.559, 4.74, 5.221], [1.379, 4.453, 7.724], [7.337, 10.057, 9.611], [2.934, 1.255, 11.316], [1.242, 4.994, 6.173], [0.971, 6.608, 6.204], [2.745, 6.832, 9.472], [6.167, 3.6, 14.868], [8.941, 10.411, 9.702], [0.754, 8.268, 12.761], [7.185, 4.097, 9.817], [9.262, 3.897, 6.633], [3.867, 6.323, 8.462], [2.231, 9.334, 10.292], [5.434, 0.229, 7.889], [4.122, 8.143, 6.074], [0.546, 7.258, 10.096], [6.134, 4.733, 8.762], [9.126, 5.378, 7.275], [7.634, 10.082, 6.232], [3.843, 5.244, 7.268], [0.191, 7.451, 17.299], [5.464, 7.617, 20.962], [5.463, 10.34, 20.769], [9.328, 9.728, 15.372], [8.964, 7.616, 20.961], [7.216, 5.13, 22.723], [7.238, 7.462, 17.494], [5.67, 6.237, 16.926], [8.966, 10.34, 20.769], [0.213, 2.689, 22.773], [8.964, 3.837, 22.35], [9.059, 4.765, 18.615], [10.484, 2.213, 16.927], [3.713, 5.131, 22.724], [8.962, 2.366, 20.961], [1.819, 0.1, 18.631], [3.713, 7.939, 22.776], [7.213, 2.689, 22.779], [8.951, 10.118, 18.671], [0.023, 1.078, 19.018], [0.41, 3.77, 18.502], [8.965, 9.086, 22.352], [0.214, 7.938, 22.775], [0.214, 10.381, 22.726], [1.012, 5.537, 16.698], [2.038, 5.178, 18.58], [8.915, 6.247, 17.244], [7.162, 9.037, 18.788], [7.136, 6.254, 19.146], [8.741, 0.75, 16.921], [4.13, 5.787, 13.03], [0.213, 5.131, 22.724], [1.964, 3.836, 22.35], [5.493, 10.315, 18.672], [0.365, 8.487, 15.506], [6.627, 5.098, 14.474], [7.214, 10.379, 22.726], [2.3, 7.292, 17.673], [3.796, 6.118, 19.229], [8.965, 5.09, 20.766], [4.736, 8.634, 17.852], [1.964, 10.339, 20.769], [5.464, 5.091, 20.768], [5.464, 2.366, 20.963], [7.259, 1.041, 19.062], [5.464, 3.837, 22.35], [7.213, 6.502, 21.25], [1.366, 5.548, 14.154], [7.014, 3.747, 18.686], [0.222, 6.276, 19.128], [1.964, 2.365, 20.961], [8.86, 3.362, 17.155], [3.714, 2.69, 22.776], [3.713, 1.25, 21.252], [5.369, 4.971, 18.522], [7.214, 7.938, 22.778], [1.963, 5.09, 20.767], [1.964, 9.086, 22.351], [5.378, 1.112, 17.139], [0.696, 2.838, 12.098], [0.213, 6.501, 21.249], [5.465, 9.087, 22.352], [0.212, 1.25, 21.251], [1.963, 7.617, 20.959], [3.714, 10.38, 22.727], [6.983, 8.119, 15.477], [3.704, 0.702, 19.187], [3.69, 2.425, 16.588], [1.94, 1.746, 17.397], [7.213, 1.251, 21.252], [3.713, 6.502, 21.25], [7.139, 2.279, 17.245], [2.91, 3.852, 11.893], [5.519, 6.9, 14.705], [8.976, 9.704, 13.361], [8.935, 8.704, 17.124], [3.686, 8.018, 15.432], [0.348, 9.102, 18.597], [1.751, 6.401, 12.403], [9.498, 1.851, 12.642], [2.867, 4.007, 15.701], [2.188, 10.049, 14.485], [4.846, 3.3, 13.924], [3.633, 3.798, 18.268]]}, "structure_after_r2SCAN": {"cell_angstrom": [10.5, 10.5, 28.0], "elements": "O Si Si O O O Si O O O O Si O Si Si O Si Si O O O Si Si O O O O O O O O O Si O O O Si Si O O O Si O O O O Si O Si O Si O O O O Si O O Si Si O O Si Si O O Si O Si O O O Hf O O Hf O O Hf O O O Hf Hf Hf O O Hf O O Hf O O Hf O O O Hf O O O O O O Hf Hf O O O O O O O O O O O Hf Hf O O O O O O Hf Hf O O Hf O O Hf Hf Hf O O O O Hf O Hf Hf Hf O Ce O O O O Ce Ce O Ce O O", "tags": "110111100111101011111011101101111001010000000011000001100111110010010000122122112221122122111222111111122111211212221221112122122211222221111221111111111111", "positions_angstrom": [[1.482, 2.497, 9.546], [1.683, 8.059, 9.386], [0.545, 3.571, 8.822], [-0.559, 0.266, 15.092], [10.448, 4.581, 9.904], [7.607, 2.724, 12.144], [4.04, 4.127, 12.42], [4.433, 6.752, 5.235], [5.133, 9.379, 5.731], [9.596, 9.211, 10.568], [4.856, 5.482, 9.454], [9.949, 6.006, 10.446], [4.759, 3.282, 16.37], [8.955, 9.348, 6.871], [2.654, 7.85, 16.632], [5.259, 4.156, 5.291], [0.739, 4.134, 15.313], [9.975, 9.28, 12.141], [1.807, 9.262, 16.633], [4.705, 10.003, 10.362], [5.342, 3.774, 11.608], [8.358, 6.497, 8.125], [3.299, 10.087, 11.184], [6.019, 1.723, 10.126], [6.376, 2.121, 14.922], [4.256, 7.725, 7.672], [8.649, 6.529, 9.7], [9.981, 5.85, 12.034], [6.817, 6.023, 8.049], [-0.224, 2.88, 14.95], [0.342, 0.117, 12.515], [3.298, 9.442, 12.661], [5.855, 0.247, 9.48], [9.848, 2.943, 7.847], [9.446, 10.3, 8.085], [2.682, 1.033, 14.962], [4.066, 5.213, 5.669], [1.929, 2.46, 11.108], [5.896, 3.523, 7.701], [5.955, 1.586, 5.776], [10.474, 4.151, 5.558], [6.244, 3.152, 6.155], [1.408, 8.662, 7.908], [2.59, 8.597, 5.668], [10.284, 9.016, 5.946], [8.441, 7.936, 7.445], [6.581, 3.0, 10.945], [9.15, 1.23, 10.512], [6.064, 0.06, 6.389], [7.864, 3.404, 5.969], [1.165, 8.214, 6.375], [2.559, 4.74, 5.221], [1.379, 4.453, 7.724], [7.294, 10.012, 9.587], [2.842, 1.152, 11.304], [1.242, 4.994, 6.173], [0.971, 6.608, 6.204], [2.711, 6.792, 9.432], [5.351, 3.342, 14.791], [8.89, 10.398, 9.658], [0.585, 8.22, 12.706], [7.129, 4.086, 9.865], [9.262, 3.897, 6.633], [3.867, 6.323, 8.462], [2.193, 9.265, 10.295], [5.434, 0.229, 7.889], [4.122, 8.143, 6.074], [0.546, 7.178, 10.147], [6.134, 4.733, 8.762], [9.126, 5.378, 7.275], [7.634, 10.082, 6.232], [3.843, 5.244, 7.268], [-0.548, 7.03, 17.028], [4.738, 7.184, 20.663], [4.737, 9.907, 20.47], [8.601, 9.255, 15.079], [8.238, 7.183, 20.662], [6.49, 4.697, 22.424], [6.562, 7.087, 17.265], [4.994, 5.96, 16.588], [8.24, 9.906, 20.47], [-0.513, 2.256, 22.474], [8.238, 3.404, 22.051], [8.433, 4.326, 18.32], [9.755, 1.736, 16.637], [2.987, 4.698, 22.425], [8.236, 1.933, 20.662], [1.069, -0.4, 18.363], [2.987, 7.506, 22.477], [6.488, 2.256, 22.48], [8.226, 9.72, 18.406], [-0.714, 0.634, 18.72], [-0.266, 3.302, 18.208], [8.239, 8.653, 22.053], [-0.511, 7.505, 22.476], [-0.511, 9.948, 22.427], [0.021, 5.136, 16.345], [1.366, 4.677, 18.204], [8.154, 5.855, 17.029], [6.434, 8.629, 18.556], [6.328, 5.893, 18.867], [8.001, 0.358, 16.662], [3.825, 5.723, 12.745], [-0.513, 4.698, 22.425], [1.239, 3.403, 22.051], [4.796, 9.865, 18.4], [-0.428, 7.996, 15.233], [5.967, 4.788, 14.383], [6.488, 9.946, 22.427], [1.59, 6.786, 17.219], [3.077, 5.722, 18.877], [8.24, 4.657, 20.467], [3.992, 8.26, 17.48], [1.239, 9.906, 20.47], [4.739, 4.658, 20.468], [4.739, 1.932, 20.664], [6.546, 0.623, 18.797], [4.739, 3.404, 22.052], [6.488, 6.068, 20.951], [1.27, 4.947, 14.016], [6.404, 3.38, 18.424], [-0.445, 5.802, 18.825], [1.239, 1.932, 20.662], [8.201, 2.972, 16.8], [2.988, 2.256, 22.477], [2.988, 0.817, 20.953], [4.698, 4.612, 18.274], [6.489, 7.505, 22.478], [1.237, 4.657, 20.468], [1.238, 8.653, 22.052], [4.746, 0.697, 16.909], [0.664, 2.675, 12.072], [-0.513, 6.068, 20.95], [4.739, 8.654, 22.053], [-0.513, 0.817, 20.952], [1.238, 7.184, 20.66], [2.988, 9.947, 22.428], [6.519, 7.969, 15.176], [2.985, 0.356, 18.792], [3.028, 1.907, 16.865], [1.158, 1.225, 17.159], [6.487, 0.818, 20.953], [2.988, 6.068, 20.95], [6.468, 1.908, 17.012], [2.766, 3.823, 11.46], [5.039, 6.703, 14.452], [8.621, 9.355, 13.048], [8.25, 8.308, 16.929], [2.984, 7.619, 15.036], [-0.346, 8.647, 18.373], [1.516, 6.318, 12.555], [9.406, 1.838, 12.718], [2.012, 3.681, 16.251], [1.785, 9.934, 14.286], [4.05, 3.236, 13.788], [3.061, 3.243, 18.422]]}, "run_times": ["melt and quench of 2 cells with the learned potential PET-MAD, 64 runs (156 atoms): 2,606 to 5,207 s each on 4 vCPUs (AMD EPYC, Intel Xeon).", "r²SCAN relaxation, 128 runs (156 atoms): 310 to 4,120 s each on 16 vCPUs (AMD EPYC, Intel Xeon).", "HSE06 single point, 4 runs (156 atoms): 414 to 1,351 s each on 16 vCPUs (AMD EPYC)."]}